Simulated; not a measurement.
{"formula": "BiS2", "space_group": "C2/m", "property": "surface energy and band edges", "of": {"face": "(0 1 0)", "termination": "BiS2, with BiS2 at 2.01 Å beneath it as cut"}, "method": {"name": "r²SCAN+rVV10 on a slab, with HSE06 for the band edges that are marked so", "program": "dft", "known_error": "In our tests on ten faces, ionisation energies were on average 0.4 eV off in HSE06 and 0.8 in r²SCAN, and up to 1.1 and 1.7 too low (MgO), and seven faces' affinities 0.3 and 0.4 eV off on average, and up to 0.9 and 1.2; the surface energy is untested."}, "notes": ["The band edges are the crystal's own, and leave out the face's states in the gap.", "Layers, chains or molecules can stay where the learned potential left them, with forces under the limit, so the outer atoms' moves are unsure.", "The slab is bare and stoichiometric. A learned potential (PET-OMat) chose its cut and starting positions, from which r²SCAN+rVV10 relaxed it, with its middle held. A reconstruction may have been missed.", "The remaining notes are on the crystal's structure and ground state.", "Without spin–orbit coupling, the gap in r²SCAN+rVV10 of a compound of Pb, Bi or Po can be far wider than the real one, as it is in PbTe and Bi₂Te₃.", "With spin–orbit coupling a gap in r²SCAN+rVV10 is usually too narrow, so it needn't be nearer the real one than the gap without."], "caution": "Some of these results are doubtful; see the notes after them.", "structure": {"cell": {"a": 15.835, "b": 4.021, "c": 11.404, "beta": 127.47}, "sites": [["Bi", "4i", 0.1053, 0, 0.3844], ["Bi", "4i", 0.203, 0, 0.1047], ["S", "4i", 0.1565, 0, 0.841], ["S", "4i", 0.2866, 0, 0.6509], ["S", "4i", 0.4229, 0, 0.4653], ["S", "4i", 0.4642, 0, 0.052]], "relaxed_in": "r²SCAN+rVV10", "starting_structure": "a calculated one from the Materials Project", "slab": {"atoms": 108, "thickness_A": 18.1, "surface_cell": {"a": 11.4, "b": 12.69, "gamma": 82.0}}}, "values": {"surface_energy_J_per_m2": 0.59, "ionisation_energy_eV": 5.35, "electron_affinity_eV": 4.05, "ionisation_energy_hse06_eV": 5.56, "electron_affinity_hse06_eV": 3.86, "gap_at_face_eV": 1.17, "filled_surface_states_above_valence_top_eV": 0.13, "tensile_surface_stress_averaged_over_directions_N_per_m": 0.0, "outer_atoms_move_out_from_slab_middle_A": {"Bi": -0.25, "S": {"least": -0.14, "greatest": 0.15}}}, "ground_state": {"method": "r²SCAN+rVV10", "program": "dft", "energy_above_hull_meV_per_atom": 11, "magnetic_order": "none"}, "notes_on_the_results": {"notes": ["The surface stress isn't converged with thickness: a thinner slab gives 0.5 N/m.", "The cut breaks 11.2 Bi–S (2.78 to 2.91 Å) bonds per nm², besides 2.8 Bi–S (3.36 Å) contacts, for the two new faces together.", "The values leave out spin–orbit coupling, which takes the crystal's gap from 1.30 to 0.90 eV, and can move both band edges."]}, "run_times": {"this_property": ["The learned potential PET-OMat, first guess at the structure, which DFT may not use (12 atoms): 8 s on 4 vCPUs (AMD EPYC).", "The learned potential PET-OMat, screening and relaxations of candidate slabs, 3 runs (at most 128 atoms): from 38 s (1 face) to 4.9 min (16 faces) on 16 vCPUs (Intel Xeon), summing to 6.5 min.", "r²SCAN+rVV10 single point, 9 runs (cell with vacuum): from 30 s (24 atoms, 15 k-points) to 4.5 min (108 atoms, 4 k-points) on 16 vCPUs, summing to 13 min.", "r²SCAN+rVV10 single point, 4 runs: from 25 s (12 atoms, 45 k-points) to 1.8 min (24 atoms, 6 k-points, cell with vacuum) on 4 vCPUs (Intel Xeon), summing to 3.2 min.", "r²SCAN+rVV10 relaxation in a fixed cell, 6 runs (cell with vacuum): from 2.1 min (24 atoms, 8 k-points, 6 steps) to 41 min (108 atoms, 4 k-points, 8 steps) on 16 vCPUs, summing to 77 min.", "r²SCAN+rVV10 single point with band energies, 3 runs (cell with vacuum): from 2.1 min (36 atoms, 15 k-points, bands at 35 k-points) to 7.2 min (108 atoms, 4 k-points, bands at 14 k-points) on 16 vCPUs (AMD EPYC), summing to 13 min.", "r²SCAN+rVV10 single point with band energies, 2 runs (12 atoms, bands at 1 k-point): 23 s (30 k-points) and 30 s (81 k-points) on 4 vCPUs (Intel Xeon).", "HSE06 single point with band energies (12 atoms, 81 k-points, bands at 7 k-points): 3.5 min on 16 vCPUs (Intel Xeon).", "HSE06 single point, 3 runs (cell with vacuum): from 2.2 min (24 atoms, 6 k-points) to 2.0 h (48 atoms, 4 k-points) on 16 vCPUs, summing to 2.3 h.", "Together these used 67 vCPU-hours.", "These runs were for 3 cuts of its faces together."]}}